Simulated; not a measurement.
{"step": "SiH3SiH2SiH2* → SiH3SiH2* + SiH2*", "face": "hexagonal MoSi₂(10-11)", "about": "Part of a network of reactions for the thermal atomic layer deposition of MoSi2 on itself. The slab was cut from the crystal at rev-vdW-DF2's lattice (a = 4.612, c = 6.600 Å), and is 6.8 Å thick, with its lowest 45% of atoms held and Si outermost. In rev-vdW-DF2 it had the lowest surface energy, by only 0.7%, of 24 endings of 6 low-index faces that aren't polar, each in its smallest cell, at chemical potentials midway between those of the film's equilibria with its two neighbouring solids. In rev-vdW-DF2's tests of this slab with Cl, CO and an adatom, a finer k-mesh than the energies' moved an energy of adsorption by up to 0.02 eV (1.5%), a wider cell (where the site was the same) by 0.02 eV (1.3%), and more held layers by 0.03 eV (2.0%), where the percentages are of those energies' mean size. The solid MoSi2 of a cycle's reactions is the usual form, against which this one's static energy is +0.028 eV an atom in rev-vdW-DF2. The film is taken to be this form of the crystal, though it may grow in another, or be amorphous.", "method": "Plane-wave PAW DFT in our DFT code. rev-vdW-DF2 made the structures and vibrations, from starts that learned potentials proposed, and r²SCAN+rVV10, optB88-vdW and RPBE are single points on those structures. optB88-vdW is close kin to rev-vdW-DF2, so their agreement shows little, and RPBE has no dispersion, so it binds large fragments too weakly. A star marks what is adsorbed. Each fragment is alone in its cell on a clean face, where a film that grows is crowded and rough. Energies are electronic, with no zero-point energy unless they say so. The slab is Mo18Si42, with its lowest 27 atoms held, in a cell of 1.07 nm² by 25 Å, with a dipole correction. Its k-mesh is 2×2 shifted for structures and 3×3 for energies, which are extrapolated from a Gaussian smearing of 0.2 eV. Each energy had a search for lower electronic states. rev-vdW-DF2's also tested for a magnet, and the other methods have spin only where it found one. Wavenumbers are with the slab held still, so by the reduced mass the stretch of a bond to one of its atoms is too low, by up to about half where that atom is much the lighter. Reactants and products are each at their lowest found, and apart, from runs that aren't among those timed here. Atoms count as bonded within 1.22 times the sum of their covalent radii plus 0.1 Å, and hollows of different stacking aren't told apart.", "search": "The learned potential PET-MAD began 36 scans and 80 guesses with the bonds half made, and refined the lowest, which it also tried at 24 other places. Another learned potential climbed from 32 copies of the lowest tops. A second search began from a low pose of SiH3SiH2SiH2* that DFT had relaxed, and DFT also tried pulling that apart. DFT tried 3 of the lowest paths, and a lower one may exist. Moves between sites and conformers are taken to be faster than the step. One calculator jumped between all these structures, which is the likely cause of any warning on its trajectory's energy.", "known_errors": ["Against 15 barriers of small molecules on Ru, Rh, Ir and NiAl, derived from measurements (three are those of functionals that match molecular beams, one of them RPBE), the mean absolute error was 0.41 eV (46% of the mean size) in rev-vdW-DF2, 0.50 (55%) in r²SCAN+rVV10, 0.35 (39%) in optB88-vdW and 0.16 (18%) in RPBE. On average rev-vdW-DF2 put the 7 from the gas 0.56 eV (77%) too low, the 5 splittings on the surface 0.29 eV (31%) too low and the 3 recombinations 0.28 eV (22%) too high. In rev-vdW-DF2, 29 differences between them of over 0.2 eV (0.87 on average) were 58% off, and 86% had the right sign. So rev-vdW-DF2 missed our pass mark (0.2 eV and 25%, with differences under 50% off and 85% right in sign). RPBE met it. Trends between faces are barely tested. No measured case had a halogen, a precursor or a large ligand, or was on Mo or a silicide.", "A random 162 steps were searched again on PET-MAD alone, about three times as hard and from another seed. In rev-vdW-DF2 its top was over 0.1 eV lower (about 14% of a typical barrier) in 24, and that much higher in 11. Only 10 of the lower ones were converged saddles that lead to the products, and those were at most 0.5 eV lower.", "As a test of the program alone, VASP made r²SCAN+rVV10 single points on the same structures for 1099 steps of smaller fragments without spin. Its barriers differed from our DFT code's by a mean 0.004 eV (0.6% of their mean size), and by at most 0.03."], "outcome": "The top is a saddle that was converged on DFT's forces, with a negative curvature along its mode. DFT relaxations from its two sides gave the structures before and after it. Those could stop at 0.05 eV/Å, so either may be a shelf and no true minimum.", "reaction_energy_eV": {"rev-vdW-DF2": -0.64, "r²SCAN+rVV10": -0.73, "optB88-vdW": -0.44, "RPBE": -0.43, "range": "0.30 eV, 54% of their mean size (0.29 eV without RPBE)", "signs": "agree"}, "in_rev-vdW-DF2": {"apart": {"SiH3SiH2SiH2*": "Si to 1 Si; Si to 1 Mo and 1 Si; H to 1 Mo and 1 Si; H to 1 Si", "SiH2*": "Si to 2 Mo and 2 Si; H to 1 Mo", "SiH3SiH2*": "Si to 1 Si; Si to 1 Mo and 1 Si; H to 1 Mo and 1 Si; H to 1 Si"}, "along_the_path": {"before": {"eV_against_the_top_on_the_structures_mesh": 0.0, "parting_Si1–Si4_Å": 2.46, "bonded": "Si to 1 Mo and 1 Si"}, "top": {"eV_against_the_top_on_the_structures_mesh": 0.0, "parting_Si1–Si4_Å": 2.51, "bonded": "Si to 1 Mo and 1 Si"}, "after": {"eV_against_the_top_on_the_structures_mesh": -0.78, "parting_Si1–Si4_Å": 3.53, "bonded": "Si to 1 Mo and 1 Si; Si to 1 Si"}}, "at_the_top": {"bonds_to_the_slab_Å": {"Si1–Mo(s)": [2.58], "Si1–Si(s)": [2.65]}, "own_bonds_Å": {"Si1–H2": 1.51, "Si1–H3": 1.5, "Si1–Si4": 2.51, "Si4–H5": 1.5, "Si4–H6": 1.5, "Si4–Si7": 2.36, "Si7–H8": 1.49, "Si7–H9": 1.49, "Si7–H10": 1.5}, "bader_charge_e": -0.1, "bader_charges_e": {"Si1": 1.26, "Si4": 1.15, "Si7": 1.96}, "work_function_eV": {"clean": 5.07, "with_it": 5.07}, "d_band_centre_of_the_bonded_atoms_when_clean_eV": -0.1, "largest_move_of_a_slab_atom_Å": 0.08, "wavenumbers_cm-1": "18 32 66 85 93 143 186 239 273 317 410 430 472 482 601 641 644 674 841 872 883 898 917 2039 2073 2087 2130 2132 2145 2154", "structure_Å": "Si1 0.00 0.00 1.29; H2 -0.08 -1.43 1.75; H3 -0.72 0.84 2.30; Si4 2.23 0.44 2.36; H5 1.66 1.22 3.51; H6 3.24 1.34 1.72; Si7 3.30 -1.43 3.32; H8 2.45 -2.65 3.22; H9 4.62 -1.70 2.68; H10 3.51 -1.12 4.77; Mo(s) -0.56 0.51 -1.18; Si(s) 1.87 -0.19 -0.57"}}, "doubts": ["Some of these results are doubtful; see the notes after them."], "notes_on_the_results": {"doubts": ["SiH3SiH2SiH2* is 0.17 eV higher in rev-vdW-DF2 in the lowest pose found with no bond past the usual limit.", "On a rigid slab the saddle has no imaginary mode, so its lowest one is left out of the rates."]}, "run_times": ["a search for a fragment's poses with the learned potential PET-MAD (70 atoms): 483 s on 16 vCPUs (AMD EPYC).", "a search for a step's saddles with the learned potential PET-MAD, 2 runs (70 atoms): 2,563 to 3,335 s each on 16 vCPUs (AMD EPYC).", "rev-vdW-DF2 search for a saddle and its ends in our DFT code, with the learned potential PET-MAD choosing the steps, 5 runs (70 atoms): 438 to 1,631 s each on 16 vCPUs (AMD EPYC, Intel Xeon).", "rev-vdW-DF2 relaxation of a slab in our DFT code (60 atoms): 35 s on 16 vCPUs (Intel Xeon).", "rev-vdW-DF2 single point on a slab in our DFT code, with a search for lower electronic states, 3 runs (60 to 70 atoms): 21 to 198 s each on 16 vCPUs (AMD EPYC, Intel Xeon).", "r²SCAN+rVV10 single point on a slab in our DFT code, with a search for lower electronic states, 2 runs (60 to 70 atoms): 94 to 216 s each on 16 vCPUs (Intel Xeon).", "optB88-vdW single point on a slab in our DFT code, with a search for lower electronic states, 2 runs (60 to 70 atoms): 30 to 38 s each on 16 vCPUs (AMD EPYC, Intel Xeon).", "RPBE single point on a slab in our DFT code, with a search for lower electronic states, 2 runs (60 to 70 atoms): 20 to 33 s each on 16 vCPUs (AMD EPYC, Intel Xeon).", "searches for saddles and their ends with a learned potential, and not DFT (70 atoms): 28 s on one shared H100.", "rev-vdW-DF2 force constants of an adsorbate by finite differences in our DFT code, 2 runs (70 atoms): 265 to 272 s each on 16 vCPUs (AMD EPYC)."]}